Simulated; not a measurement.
{"formula": "CsCuF4", "space_group": "I4/mcm", "property": "refractive index and optical absorption", "method": {"name": "r²SCAN by independent particles, moved to HSE06's gap, without excitons, local fields, phonons or spin–orbit coupling", "program": "dft"}, "notes": ["The onsets share the error of HSE06's gap. In our one test on a compound with trivalent Cu, Ag or Au, the mixed-valent AgO, HSE06's gap was a few tenths of an eV narrower than the measured one, though it often overstates other metals' gaps between d levels.", "Coordinates of k are in the reciprocal axes of the conventional cell.", "The remaining notes are on the crystal's structure and ground state.", "A real form can lie above another if it is made at high pressure or temperature. DFT can also misrank two forms, as r²SCAN puts rutile above anatase, and hcp Co above bcc.", "In our tests on oxides and fluorides of Cu or Ag that is beyond divalent, the gap in r²SCAN was typically 45 to 65% narrower than HSE06's, which may itself be too wide."], "caution": "Some of these results are doubtful; see the notes after them.", "values": {"refractive_index_at_long_wavelengths": 1.54, "electronic_permittivity": 2.36, "refractive_index_at_589_nm": 1.56, "refractive_index_at_589_nm_by_polarisation": {"across c": 1.52, "along c": 1.64}, "birefringence_at_long_wavelengths": 0.104, "birefringence_at_589_nm": 0.117, "abbe_number": 29, "onset_of_direct_absorption_at_1_per_μm_eV": 4.23, "onset_above_band_gap_eV": 0.08, "onset_of_direct_absorption_at_10_per_μm_eV": 5.22, "direct_absorption_at_589_nm_per_μm": 0, "efficiency_of_an_ideal_solar_cell_0.5_μm_thick_by_direct_absorption_percent": 0.0}, "structure": {"cell": {"a": 6.203, "c": 12.261}, "sites": [["Cs", "4a", 0, 0, 0.25], ["Cu", "4d", 0, 0.5, 0], ["F", "16l", 0.1415, 0.6415, 0.1005]], "relaxed_in": "r²SCAN", "starting_structure": "a calculated one from the Materials Project"}, "ground_state": {"method": "r²SCAN", "program": "dft", "energy_above_hull_meV_per_atom": 62, "magnetic_order": "none"}, "notes_on_the_results": {"notes": ["The shift to HSE06's gap, of 2.07 eV, is probably set by d or f levels. It would then be false for the other transitions, and this spectrum far from the real one.", "Every transition is moved up by 2.07 eV, which makes the least direct gap 4.16 eV, as in HSE06. That is also its band gap.", "The transition across r²SCAN's least direct gap, at the zone-boundary point k = (0.5, 0.5, 0), is forbidden or nearly so: its Kane energy 2|p|²/m is under 0.01 eV. The first transition at that point whose mean Kane energy is 1 eV or more lies 2.64 eV higher.", "Up to 11 eV, the mean ε₂, smoothed, has 5 peaks, of which the lowest in energy and the most prominent are 0.27 at 4.3 eV, 2.8 at 5.3 eV, 8.4 at 6.8 eV and 0.21 at 8.3 eV.", "If this gap lies between the filled and the empty d levels of Cu, HSE06 may overstate it, since in pyrite it sets such levels over 1 eV farther apart than GW does (Zhang and Jiang, 2021, Front. Chem. 9, 747972). The onsets would then be too high, and the index too low.", "In hindsight, the test on AgO probably shows no error of HSE06's.", "The remaining notes are on the crystal's structure and ground state.", "The crystal lies 62 meV per atom above another structure of this formula, one from our own calculations in space group P4/mmm."], "on_the_method": {"known_error": "In our test on pyrite, in which so large a shift was set by d levels, this method put the edge of absorption over 1 eV too high."}}, "run_times": {"this_property": ["HSE06 single point with band energies (12 atoms, 75 k-points, bands at 6 k-points): 28 s on 16 vCPUs (AMD EPYC).", "r²SCAN single point with independent-particle optics, 2 runs (12 atoms, 75 k-points): 11 s (1 k-point for the optics, 20 empty bands) and 1.9 min (46 empty bands) on 4 vCPUs (AMD EPYC).", "Together these used 16 vCPU-minutes."]}}